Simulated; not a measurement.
{"formula": "Cd4Te3Se", "space_group": "Pmm2", "property": "point defect", "of": {"defect": "F on Se's site"}, "method": {"name": "r²SCAN+rVV10 supercell at one k-point, searched from several starting structures in PBEsol, corrected for its size, and set against HSE06's band edges", "program": "VASP 6.6.1, with our DFT code for the band edges and the permittivity, and pydefect 0.10.1 for the correction", "known_error": "Twenty donors' levels were 0.15 eV from measured ones on average, but the seven deeper than 0.1 eV were 0.4 off and the worst 1.4; formation energies were 0.5 eV off for Schottky and Frenkel pairs, nearly all in halides, and a like calculation of neutral oxygen vacancies was 0.8 eV off."}, "notes": ["Charges from +1 to −1 were calculated, in a supercell of 48 atoms whose images lie 11.1 Å apart. There, at one mean-value k-point, away from Γ, VASP relaxed 13 defect structures with PBEsol, and then, with r²SCAN+rVV10, the best at each charge that the defect held. A relaxation stops, often at its first step in the second functional, once it is predicted to gain under 4 meV more in the first or 8 meV in the second, and that gain is counted. One that runs out of steps may have up to 50 meV left. The size correction (after Kumagai and Oba) uses a static permittivity of 10.4 to 10.5 by axis.", "F₂ is taken as no richer than at 1000 K and 1 bar, and all else is at 0 K.", "Only the nearest neighbours are listed, so longer bonds may be left out.", "The remaining notes are on the crystal's structure and ground state.", "Without spin–orbit coupling, a narrow gap in r²SCAN+rVV10 of a compound of Sb, Te, Hg or Tl can be too wide as well as too narrow.", "With spin–orbit coupling a gap in r²SCAN+rVV10 is usually too narrow, so it needn't be nearer the real one than the gap without."], "structure": {"cell": {"a": 4.538, "b": 9.084, "c": 6.394}, "sites": [["Cd", "1a", 0, 0, 0], ["Cd", "1b", 0, 0.5, 0.0353], ["Cd", "2h", 0.5, 0.2618, 0.5], ["Te", "1c", 0.5, 0, 0.2603], ["Te", "2g", 0, 0.2581, 0.7595], ["Se", "1d", 0.5, 0.5, 0.2581]], "relaxed_in": "r²SCAN+rVV10", "starting_structure": "a calculated one from the Materials Project"}, "values": {"host_band_gap_eV": 1.39, "stable_charges": [1, -1], "transition_levels": [{"charges": "+1/-1", "above_valence_band_eV": 1.08, "below_conduction_band_eV": 0.31}], "formation_energy_with_fermi_level_at_valence_band_top_eV": {"+1": 0.32, "0": 1.66, "-1": 2.48}, "formation_energy_with_fermi_level_in_mid_gap_eV": 1.02, "growth_for_these_energies": {"favours_the_defect": "most", "chemical_potentials_from_elements_at_0_K_eV": {"F": -3.79, "Se": -1.45}, "in_equilibrium_with": ["the phases into which the crystal would decompose, in its place", "elemental Cd", "solid CdSe from the Materials Project", "solid CdF₂ from the Materials Project"]}, "capture_of_a_carrier": {"charge_before": -1, "captures": "hole", "zero_phonon_line_eV": 0.83, "relaxation_energy_eV": 0.37, "mean_phonon_energy_meV": 15, "huang_rhys_factor": 24.9, "classical_barrier_to_nonradiative_capture_eV": 0.14, "emission_peak_if_radiative_eV": 0.46, "emission_width_at_300_K_eV": 0.33}}, "ground_state": {"method": "r²SCAN+rVV10", "program": "our DFT code", "energy_above_hull_meV_per_atom": 8, "magnetic_order": "none"}, "notes_on_the_results": {"notes": ["Aligned by the mean electrostatic potential, HSE06's valence-band top lies 0.22 eV below r²SCAN+rVV10's, and its conduction-band bottom 0.20 eV above r²SCAN+rVV10's, whose gap is 0.97 eV with the supercell's settings. These values leave out spin–orbit coupling, which narrows the ground state's gap by 0.21 eV. Unless it is said below, a deep level stays put while those edges move, so its depth changes by that edge's shift.", "The level (+1/−1) takes more than one electron at once (negative U), and there the charge 0 lies 0.25 eV higher.", "At a charge of +1, it has 3 Cd at 2.36 to 2.41 Å, where Se had 4 Cd at 2.67 Å (of which 1 Cd is now 4.23 Å away), and lies 0.7 Å off the site, and one Cd atom has moved 0.8 Å away from the defect's site. At a charge of −1, it has 3 Cd at 2.21 to 2.76 Å, where Se had 4 Cd at 2.67 Å (of which 1 Cd is now 3.36 Å away), and lies 1.3 Å off the site, and one Cd atom has moved 0.9 Å towards the defect's site.", "These energies put the crystal 8 meV per atom above its competing phases of other formulas, which is within the functional's error, so it is taken as level with them, which narrows the chemical potentials' range or fixes them.", "At a charge of −1 the defect can capture a hole from the valence-band top, which frees 0.83 eV. The atoms then move, by 6.1 amu^½ Å in mass-weighted distance, and give 0.37 eV to phonons, so the emission peaks at 0.46 eV. Of that relaxation, 0.06 eV is the correction for the cell's size, mostly for the ions' polarisation beyond it. The motion and its forces are only those within the cell. By the forces that set off that motion, the phonons' mean energy is 15 meV, and so the Huang–Rhys factor is 25. That makes the band 0.18 eV wide at half its height in the cold, and 0.33 eV at 300 K. The two states' parabolas cross 0.14 eV up, which is the classical barrier to capture without light. Any error in HSE06's gap passes into these energies. This capture is at the level (0/−1), 0.83 eV above the valence-band top and 0.57 eV below the conduction-band bottom. That isn't among the levels above, since the state at a charge of 0 misses being stable by 0.25 eV where it comes nearest. In that state, with one unpaired electron and 49% of the atoms' spin on two Cd and one Te, it has 3 Cd at 2.28 to 2.51 Å, where Se had 4 Cd at 2.67 Å (of which 1 Cd is now 3.21 Å away), and lies 0.8 Å off the site. Stiff modes rule the phonons' mean energy, so the Huang–Rhys factor is a lower bound. In our tests in GaN, this method's emission peaks were 0.15 to 0.9 eV too low."]}, "run_times": {"this_property": ["Our DFT code, r²SCAN single point, 2 runs (8 atoms): 12 s (36 k-points) and 19 s (140 k-points) on 4 vCPUs.", "Our DFT code, r²SCAN single point with band energies, 3 runs (8 atoms): from 8 s (36 k-points, bands at 4 k-points) to 22 s (36 k-points, bands at 78 k-points) on 4 vCPUs, summing to 50 s.", "Our DFT code, HSE06 single point with band energies (8 atoms, 72 k-points, bands at 1 k-point): 98 s on 16 vCPUs (AMD EPYC).", "Our DFT code, r²SCAN DFPT Γ-point phonons, permittivity and Born charges with their ground state (8 atoms, 96 k-points, 350-point k-mesh for the density and further k-points of its own for the field's response): 18 min on 4 vCPUs (Intel Xeon 6975P-C).", "pydefect, finite-size charge corrections, 13 runs: 2 to 3 s each on 4 vCPUs (AMD EPYC), summing to 27 s.", "Its runs, timed or not, include those on the perfect crystal, and any on an element, but not those behind its hull of competing phases."]}}